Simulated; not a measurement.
{"formula": "PuCdPN", "space_group": "R-3m", "property": "relaxed structure and formation energy", "method": {"name": "r²SCAN", "program": "dft", "known_error": "On compounds of Pa to Cm in our tests, with or without rVV10, it missed over 50 measured formation enthalpies by 0.07 to 0.08 eV per atom and 147 volumes by 2.2% on average."}, "notes": ["A learned potential took the relaxation's first steps, and DFT finished it. No distortion of lower symmetry was looked for, except any that an order of spins or orbitals brings, so the crystal may be unstable against one.", "The values with spin–orbit coupling rest on a further run, with no atom moved and the spins started along c. All the others leave it out. With Pa to Cm we haven't tested the coupling's effect on the formation energy against measurement, and it can differ much between functionals and between programs.", "The hull is built from a list of measured and predicted phases of these elements, in the same method. Most of those were relaxed by a learned potential and then loosely by DFT, which in a few left the potential's cell as it was.", "In our tests the cohesive energies of Th to Cm missed by up to 1 eV per atom.", "The density takes Pu's mass number as 244.", "The states at the Fermi level are averaged over about 0.1 eV.", "Our list of phases has no other structure of this formula, so none was compared.", "A partly filled 5f shell has several states in r²SCAN, and a calculation can end in one that is up to 0.1 eV per atom above the lowest, with another gap and another ranking of the magnetic orders. In our tests, r²SCAN's volumes for metals with moments on plutonium ran from 6% too small to 10% too large.", "The moments on plutonium are the spins alone, without the orbital moment, which opposes the spin and is usually as large or larger. The real moments on plutonium, and their order, may be quite different, and in many such metals they vanish.", "Plutonium has no stable isotope, so this crystal is radioactive.", "r²SCAN can give a metal moments that are too large, or that the real one lacks, and can choose the wrong order."], "caution": "Some of these results are doubtful; see the notes after them.", "structure": {"cell": {"a": 4.073, "c": 31.084}, "sites": [["Pu", "6c", 0, 0, 0.1237], ["Cd", "6c", 0, 0, 0.3013], ["P", "6c", 0, 0, 0.3944], ["N", "6c", 0, 0, 0.1927]], "relaxed_in": "r²SCAN", "before_relaxation": {"source": "a calculated one from the Alexandria database", "space_group": "R-3m", "cell": {"a": 4.007, "c": 31.506}, "sites": [["Pu", "6c", 0, 0, 0.124], ["Cd", "6c", 0, 0, 0.3022], ["P", "6c", 0, 0, 0.3979], ["N", "6c", 0, 0, 0.1924]]}}, "values": {"formation_energy_eV_per_atom": -0.878, "energy_above_hull_meV_per_atom": 121, "cohesive_energy_eV_per_atom": 4.0, "band_gap_eV": 0.0, "states_at_fermi_level_per_eV_per_atom": 0.18, "unenhanced_sommerfeld_coefficient_mJ_per_K2_per_mol_of_atoms": 0.41, "density_g_per_cm3": 8.96, "volume_Å3_per_atom": 18.61, "magnetic_order": "antiferromagnetic", "kind_of_order_is_decided_in_this_method": true, "net_moment_μB_per_formula_unit": 0.0, "formation_energy_with_spin_orbit_eV_per_atom": -0.906, "band_gap_with_spin_orbit_eV": 0.0, "states_at_fermi_level_with_spin_orbit_per_eV_per_atom": 0.15, "dimensions_of_bonding": 3, "is_polar": false, "nearest_neighbours_Å": {"Pu–N": 2.14, "Cd–P": 2.52}, "neighbours": {"Pu": "4 N (1 at 2.14 and 3 at 2.41 Å), 3 P at 3.05 Å and 3 Pu at 3.56 Å", "Cd": "4 P (3 at 2.52 and 1 at 2.90 Å) and 3 Cd at 3.08 Å [CdP₄ tetrahedron, uneven bonds]", "P": "4 Cd (3 at 2.52 and 1 at 2.90 Å) and 3 Pu at 3.05 Å", "N": "4 Pu (1 at 2.14 and 3 at 2.41 Å)"}, "shortest_distances_of_other_pairs_Å": {"Pu–Cd": 3.7}, "lowest_mixture_of_other_formulas": [{"formula": "PuPN3", "space_group": "Cmcm", "share_of_atoms": 0.417, "formation_energy_eV_per_atom": -1.21, "structure_is_by_analogy": true}, {"formula": "PuP", "space_group": "Fm-3m", "share_of_atoms": 0.333, "formation_energy_eV_per_atom": -1.485, "structure_is_from": "the Materials Project"}, {"formula": "Cd", "share_of_atoms": 0.25}], "energy_above_that_mixture_meV_per_atom": 121}, "notes_on_the_results": {"notes": ["Through its 3 P and 4 N, Pu shares edges with 9 Pu and 3 Cd, and corners with 6 Cd. Through its 4 P, Cd shares edges with 3 Pu and 3 Cd, and corners with 6 Pu and 6 Cd (Cd–P–Cd 108°).", "The formation energy is relative to distorted δ-Pu (not its usual form, antiferromagnetic in r²SCAN, unlike the real metal), hcp Cd, black P (measured enthalpies usually start from red P or else from white P, which lies higher) and N₂ molecules.", "Against the structure on which the magnetic orders were first compared, the lowest one's relaxation strains the crystal by up to 2.1% and shifts atoms by up to 0.05 Å.", "It has no gap, as the valence and conduction bands overlap, by at least 0.22 eV. DFT can miss strong correlation in the 5f bands of plutonium, so the real states at the Fermi level may be quite different.", "With spin–orbit coupling it has no gap, as the valence and conduction bands overlap by at least 0.02 eV. Without it there is none, as they overlap by at least 0.22 eV. The two overlaps come from different k-points, so a change in them needn't all be the coupling's.", "Its bands, in r²SCAN, touch or overlap only slightly, and that functional can close a real gap."]}, "run_times": {"relaxation_and_ground_state": ["The learned potential PET-OMat, first guess at the structure, which DFT may not use (8 atoms): 8 s on 4 vCPUs (Intel Xeon).", "r²SCAN single point, 3 runs (8 atoms, spin-polarised): from 33 s (100 k-points) to 89 s (392 k-points, light settings) on 4 vCPUs (Intel Xeon), summing to 2.9 min.", "r²SCAN single point, 9 runs (spin-polarised): from 27 s to 11 min (both of those: 16 atoms, 196 k-points, light settings) on 16 vCPUs (Intel Xeon), summing to 27 min.", "r²SCAN relaxation, 4 runs (spin-polarised): from 99 s (16 atoms, 169 k-points, 8 steps) to 4.4 min (16 atoms, 144 k-points, 9 steps) on 16 vCPUs (Intel Xeon), summing to 10 min.", "r²SCAN single point with band energies, 3 runs (16 atoms, 361 k-points, spin-polarised): from 36 s (bands at 14 k-points) to 2.1 min (bands at 267 k-points) on 16 vCPUs (Intel Xeon), summing to 3.7 min.", "r²SCAN single point with density of states (16 atoms, 100 k-points, 800-point k-mesh for the density of states, spin-polarised): 31 s on 16 vCPUs (Intel Xeon).", "r²SCAN+SOC single point with density of states (16 atoms, 100 k-points, 800-point k-mesh for the density of states): 7.5 min on 16 vCPUs (Intel Xeon).", "r²SCAN+SOC single point with band energies (16 atoms, 100 k-points, bands at 11 k-points): 3.4 min on 16 vCPUs (Intel Xeon).", "Together these used 14 vCPU-hours."]}}